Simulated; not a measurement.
{"material": "amorphous Ge₄₃Se₅₇", "family": "selector and phase-change alloys", "design": {"base": "Ge", "second": "Se", "second_percent": 57, "third": null, "third_percent": 0, "fourth": null, "fourth_percent": 0}, "nominal_atomic_percent": {"Ge": 43.0, "Se": 57.0}, "method": "One cell of this glass, which learned potentials quenched from the melt and DFT then relaxed. One cell's values scatter about the glass's. The melts were cooled under a load, which was chosen to bring six trial glasses near their measured densities. So fast a quench leaves more disorder than a real glass has, and the composition may really crystallise or unmix. VASP then calculated the cells in r²SCAN+rVV10 at one k-point, without spin. A learned potential proposes how the ions follow a strain or a field, and directions in which it slides are pinned. That can leave one cell's modulus a fifth too high. The moduli are Voigt's averages, an upper bound. Neighbours are counted within 0.4 Å of the sum of their covalent radii but not across four-membered rings, and their means are over the atoms. The mean bond length averages each kind of bond's median. The formation energy is from the elements' crystals and molecules, with no correction. The electrons' responses are plain r²SCAN's. The spectrum is of independent electrons on a finer mesh, with the empty bands raised by HSE06's shift. Tauc's line is fitted where α is 100,000 to 400,000 per cm. The index is at 1550 nm, from that spectrum alone. The index leaves out the defects' absorption, below the Tauc gap or under 0.25 eV in r²SCAN. A nearly gapless cell's index can be a fifth from the others'.", "check_against_measurements": {"summary": "Against measurements on chalcogenide films and glasses, this method's mean error, and its root-mean-square error in a change, were: density 3% low and 4% (32 cases, and 1 with no value); Young's modulus 14% low and 20% (32 cases); index 7% high and 11% (18 cases); dielectric constant κ 4% high and 24% (8 cases, and 2 with no value); Tauc gap 22% low and 29% (27 cases). Over amorphous materials of all sorts, they were 1% high and 2% for 50 bond lengths, and 1% high and 13% for 53 coordination numbers. Between like materials the Tauc gap did no better than predicting no change. There were too few cases to judge dielectric constant κ. No formation energy or thermal conductivity was compared.", "properties": {"density": {"bar": "met", "least_change_taken_as_resolved": "10%"}, "Young's modulus": {"bar": "missed, with an error in a change of 20%, against a bar of 13% and 44% for predicting no change", "least_change_taken_as_resolved": "22%"}, "refractive index": {"bar": "missed, with an error in a change of 11%, against a bar of 3.5% and 22% for predicting no change", "least_change_taken_as_resolved": "13%"}, "mean bond length": {"bar": "missed, with an error in a change of 2.7% among films, against a bar of 2% and 22% for predicting no change", "least_change_taken_as_resolved": "4%"}, "mean coordination number": {"bar": "missed, with an error in a change of 13% (15% among films), against a bar of 10% and 69% for predicting no change", "least_change_taken_as_resolved": "17%"}}, "failed": {"Tauc gap, between like materials": "an error in a change of 29%, against a bar of 9% and 24% for predicting no change"}}, "atoms_in_the_cell": {"Ge": 43, "Se": 57}, "density_g_per_cm3": 4.654, "youngs_modulus_gpa": 27.719, "mean_coordination": 2.84, "mean_bond_length_angstrom": 2.469, "formation_energy_ev_per_atom": -0.162, "bulk_modulus_gpa": 19.884, "shear_modulus_gpa": 10.933, "failures": [], "structure_from_the_learned_potential": {"cubic_cell_side_angstrom": 13.95, "positions_angstrom": {"Ge": [[13.072, 3.908, 12.223], [9.916, 7.523, 1.154], [5.417, 3.86, 10.412], [7.096, 0.851, 12.143], [2.559, 12.11, 7.703], [13.775, 0.946, 11.708], [9.641, 6.166, 4.407], [13.099, 7.349, 0.195], [2.811, 6.521, 12.006], [4.02, 10.115, 7.461], [2.389, 3.269, 10.533], [10.995, 9.059, 8.297], [9.036, 11.896, 13.706], [3.016, 7.85, 4.317], [10.896, 2.248, 3.902], [13.151, 11.994, 8.283], [12.421, 11.012, 11.775], [3.079, 7.523, 1.409], [11.807, 4.367, 6.667], [8.767, 1.538, 0.804], [13.83, 6.951, 6.505], [7.453, 9.268, 8.195], [0.593, 8.647, 8.247], [8.01, 6.337, 9.729], [3.716, 0.737, 3.424], [2.638, 11.101, 2.403], [10.58, 13.16, 3.506], [0.106, 13.162, 3.786], [2.758, 9.906, 12.981], [4.417, 4.044, 3.063], [8.014, 9.364, 3.586], [6.88, 6.637, 2.283], [1.26, 13.455, 5.979], [6.031, 12.727, 7.336], [12.432, 0.878, 1.136], [9.006, 13.538, 7.079], [1.181, 4.441, 4.473], [6.05, 2.854, 6.014], [8.747, 3.098, 8.369], [5.363, 11.981, 13.929], [7.258, 0.245, 2.496], [4.62, 7.203, 9.256], [13.339, 8.646, 11.837]], "Se": [[7.854, 12.304, 8.82], [12.454, 11.617, 3.018], [5.312, 9.771, 9.51], [10.291, 1.273, 8.176], [1.768, 8.749, 11.129], [9.806, 4.769, 9.684], [13.68, 12.776, 12.805], [11.373, 6.904, 6.623], [7.529, 8.597, 1.107], [0.593, 7.03, 4.162], [11.7, 5.546, 13.125], [6.403, 5.794, 11.409], [7.051, 0.362, 5.844], [6.826, 2.156, 9.479], [5.722, 0.304, 0.474], [10.703, 10.279, 13.284], [0.699, 4.946, 10.709], [8.811, 5.328, 1.949], [10.795, 2.757, 1.409], [9.586, 0.089, 12.855], [2.913, 2.63, 2.009], [2.478, 1.45, 5.531], [6.477, 3.028, 3.542], [7.712, 2.993, 13.2], [2.081, 10.325, 4.484], [4.219, 13.588, 8.575], [0.377, 2.333, 13.646], [13.08, 10.162, 6.769], [11.287, 11.751, 9.768], [12.504, 7.691, 9.772], [3.628, 4.989, 5.06], [1.547, 1.113, 10.068], [5.63, 10.891, 5.89], [7.094, 11.098, 12.571], [10.403, 8.413, 3.449], [13.354, 1.542, 3.4], [1.448, 6.093, 0.134], [0.448, 4.627, 6.949], [8.305, 3.875, 6.215], [4.968, 10.868, 2.067], [1.236, 9.868, 0.843], [3.274, 7.93, 6.99], [3.721, 4.186, 8.756], [1.168, 11.793, 9.604], [11.818, 4.604, 4.166], [8.661, 11.967, 2.107], [1.853, 13.354, 2.067], [4.085, 3.075, 12.223], [11.856, 2.213, 11.05], [10.121, 12.011, 5.7], [4.96, 5.574, 1.258], [6.6, 6.602, 7.813], [6.684, 7.314, 4.483], [13.238, 0.138, 7.196], [3.488, 12.071, 12.455], [8.767, 8.489, 10.258], [4.453, 8.309, 13.351]]}}, "structure_relaxed_by_dft": {"cubic_cell_side_angstrom": 13.96, "positions_angstrom": {"Ge": [[13.075, 3.877, 12.245], [10.136, 7.591, 1.307], [5.493, 3.975, 10.336], [6.955, 0.855, 12.098], [2.329, 12.158, 7.836], [13.859, 0.839, 11.907], [9.842, 6.049, 4.55], [13.267, 7.282, 0.247], [2.883, 6.474, 11.987], [3.797, 10.216, 7.464], [2.418, 3.238, 10.525], [10.614, 9.174, 8.589], [9.141, 11.856, 13.583], [2.831, 8.008, 4.449], [10.888, 2.227, 3.794], [12.851, 11.898, 8.058], [12.614, 11.29, 11.73], [3.293, 7.479, 1.407], [11.967, 3.975, 6.515], [8.81, 1.516, 0.672], [13.683, 6.813, 6.65], [7.224, 9.29, 7.961], [0.312, 8.632, 8.339], [8.26, 6.339, 9.219], [3.817, 0.703, 3.576], [2.721, 11.126, 2.373], [10.611, 13.211, 3.422], [0.146, 13.172, 3.768], [2.837, 9.848, 12.947], [4.591, 4.094, 3.116], [8.108, 9.346, 3.714], [7.039, 6.677, 2.246], [1.176, 13.471, 6.014], [5.8, 12.848, 7.318], [12.478, 0.845, 1.032], [8.894, 13.495, 7.054], [1.237, 4.531, 4.399], [6.253, 3.082, 6.223], [8.996, 3.013, 8.658], [5.45, 11.913, 13.913], [7.399, 0.231, 2.408], [4.629, 7.227, 9.38], [13.332, 8.832, 12.059]], "Se": [[7.661, 12.212, 8.665], [12.489, 11.632, 3.005], [5.2, 9.895, 9.41], [10.222, 0.987, 8.387], [1.745, 8.694, 11.182], [10.153, 4.344, 10.129], [0.09, 12.796, 13.164], [11.302, 6.386, 6.878], [7.736, 8.68, 1.163], [0.433, 7.094, 4.299], [11.767, 5.525, 13.198], [6.522, 5.964, 11.102], [6.953, 0.464, 5.884], [6.816, 2.209, 9.419], [5.716, 0.235, 0.502], [10.94, 10.386, 13.371], [0.725, 4.925, 10.757], [8.953, 5.37, 1.89], [10.788, 2.753, 1.313], [9.478, 0.095, 12.701], [3.129, 2.596, 2.091], [2.426, 1.454, 5.561], [6.664, 3.181, 3.719], [7.643, 2.982, 13.177], [1.901, 10.455, 4.413], [4.036, 13.664, 8.655], [0.394, 2.413, 13.741], [13.152, 10.075, 6.591], [10.858, 11.599, 9.306], [12.256, 7.879, 10.056], [3.653, 5.144, 4.995], [1.576, 1.074, 10.155], [5.257, 11.114, 5.783], [7.158, 11.023, 12.529], [10.526, 8.37, 3.691], [13.376, 1.527, 3.338], [1.583, 6.036, 0.172], [0.566, 4.514, 6.902], [8.587, 3.886, 6.498], [5.039, 10.775, 2.041], [1.357, 9.867, 0.844], [2.894, 8.085, 7.047], [3.702, 4.203, 8.738], [0.738, 11.829, 9.623], [11.899, 4.556, 4.017], [8.69, 12.006, 1.98], [2.003, 13.415, 2.106], [4.18, 3.163, 12.17], [11.885, 2.149, 11.112], [10.029, 12.049, 5.568], [5.146, 5.54, 1.215], [6.236, 6.774, 7.607], [6.624, 7.37, 4.411], [13.057, 0.106, 7.051], [3.582, 12.019, 12.438], [8.551, 8.778, 10.101], [4.57, 8.271, 13.273]]}}, "run_times": ["melt and quench on a learned NEP in LAMMPS, and an anneal on PET-MAD-S 1.6, 6 runs (100 atoms): 814 to 898 s each on 4 vCPUs (Intel Xeon).", "r²SCAN+rVV10 relaxation in VASP, 6 runs (100 atoms): 328 to 1,260 s each on 16 vCPUs (AMD EPYC, Intel Xeon).", "r²SCAN response to a field in VASP, 4 runs (100 atoms): 1,115 to 2,307 s each on 16 vCPUs (AMD EPYC, Intel Xeon).", "r²SCAN+rVV10 force constants in VASP, 4 runs (100 atoms): 398 to 4,824 s each on 16 vCPUs (AMD EPYC, Intel Xeon).", "r²SCAN+rVV10 elastic constants in VASP, 6 runs (100 atoms): 654 to 1,059 s each on 16 vCPUs (AMD EPYC, Intel Xeon).", "HSE06 levels in VASP, 4 runs (100 atoms): 117 to 226 s each on 16 vCPUs (AMD EPYC, Intel Xeon).", "r²SCAN optical spectrum in VASP, 4 runs (100 atoms): 336 to 565 s each on 16 vCPUs (AMD EPYC, Intel Xeon)."]}